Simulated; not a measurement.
{"formula": "KMg2Cd2As3", "space_group": "R-3m", "property": "effective masses", "method": {"name": "r²SCAN+rVV10 without spin–orbit coupling or phonons, as the bare bands' conductivity masses, averaged over each edge's carriers at 300 K", "program": "The DFT code and BoltzTraP2 26.3.1", "known_error": "In our tests against HSE06 with spin–orbit coupling, r²SCAN's mean masses were 8% off for the electrons of 12 semiconductors and 13% off for the holes of nine, which were mostly too light."}, "notes": ["A carrier's mass is the harmonic mean over directions.", "The distance to the next band is the least at one k-point, among the states within 0.1 eV of the edge.", "Spin–orbit coupling splits a degenerate valence top, and can make the holes' density-of-states mass lighter."], "caution": "The crystal's structure or ground state is in some doubt; see the notes after the results.", "values": {"electron_mass_mₑ": 0.085, "electron_masses_by_direction_mₑ": {"in the ab plane": 0.067, "along c": 0.18}, "electron_density_of_states_mass_mₑ": 0.085, "effective_density_of_conduction_states_at_300_K_per_cm3": 6.2e+17, "conduction_bottom_at": "Γ", "distance_to_the_next_conduction_band_eV": 0.21, "hole_mass_mₑ": 0.4, "hole_masses_by_direction_mₑ": {"in the ab plane": 0.29, "along c": 2.3}, "hole_density_of_states_mass_mₑ": 0.91, "effective_density_of_valence_states_at_300_K_per_cm3": 2.2e+19, "valence_top_at": "Γ", "distance_to_the_next_valence_band_eV": 0.0}, "structure": {"cell": {"a": 4.43, "c": 35.609}, "sites": [["K", "3a", 0, 0, 0], ["Mg", "6c", 0, 0, 0.1984], ["Cd", "6c", 0, 0, 0.4116], ["As", "3b", 0, 0, 0.5], ["As", "6c", 0, 0, 0.2711]], "relaxed_in": "r²SCAN+rVV10", "starting_structure": "a calculated one, made by putting other elements into a structure from the Materials Project or the Crystallography Open Database and relaxing it with the learned potential PET-OMat"}, "ground_state": {"method": "r²SCAN+rVV10", "program": "dft", "energy_above_hull_meV_per_atom": 0, "magnetic_order": "none"}, "notes_on_the_results": {"notes": ["Two bands meet at the valence top, to within 5 meV.", "The remaining notes are on the crystal's structure and ground state.", "At its size, the gap in r²SCAN+rVV10 is typically 20 to 40% too narrow, by our tests, and can be under half the real one."]}, "run_times": {"this_property": ["r²SCAN+rVV10 single point with band energies (8 atoms, 121 k-points, bands at 42 k-points): 13 s on 4 vCPUs (Intel Xeon).", "r²SCAN+rVV10 single point with band energies, 5 runs (8 atoms, 121 k-points): from 7 s (bands at 96 k-points) to 26 s (bands at 320 k-points) on 16 vCPUs, summing to 78 s.", "BoltzTraP2, band interpolation and Boltzmann transport (8 atoms, 6 bands, 337 irreducible k-points): 17 s on 4 vCPUs (Intel Xeon).", "Together these used 23 vCPU-minutes."]}}